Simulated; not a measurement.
{"formula": "Sr3SbN", "space_group": "Pm-3m", "property": "electric field gradients and quadrupole couplings", "method": {"name": "r²SCAN+rVV10", "program": "dft", "known_error": "In our tests on 74 crystals, 83 quadrupole couplings of various elements lay typically 10% from the measured ones, and within 25% four times in five, though small ones can be far off."}, "notes": ["The gradients are for atoms at rest. Vzz is the tensor's principal value of largest size. A coupling is the size of eQVzz/h, for the isotope's tabulated quadrupole moment Q (Stone, IAEA, INDC(NDS)-0833, 2021).", "Spin–orbit coupling is left out, which can move the gradients at and beside Sb. In our tests it moved some heavy elements' by next to nothing, and Bi's in Bi₂Se₃ by over half.", "The remaining notes are on the crystal's structure and ground state.", "Without spin–orbit coupling, a narrow gap in r²SCAN+rVV10 of a compound of Sb, Te, Hg or Tl can be too wide as well as too narrow."], "caution": "The crystal's structure or ground state is in some doubt; see the notes after the results.", "structure": {"cell": {"a": 5.163}, "sites": [["Sr", "3c", 0, 0.5, 0.5], ["Sb", "1a", 0, 0, 0], ["N", "1b", 0.5, 0.5, 0.5]], "relaxed_in": "r²SCAN+rVV10", "starting_structure": "a calculated one from the Materials Project"}, "values": {"sites": {"Sr": {"Vzz_1e21_V_per_m2": -20.6, "asymmetry": 0.0, "Vzz_axis": "along ⟨100⟩ (towards a neighbouring N)", "isotope": "87Sr", "quadrupole_coupling_size_MHz": 152, "highest_NQR_line_MHz": 25.4}, "Sb": {"Vzz_1e21_V_per_m2": 0.0}, "N": {"Vzz_1e21_V_per_m2": 0.0}}}, "ground_state": {"method": "r²SCAN+rVV10", "program": "dft", "energy_above_hull_meV_per_atom": 0, "magnetic_order": "none"}, "notes_on_the_results": {"notes": ["The remaining notes are on the crystal's structure and ground state.", "Learned potentials relaxed some other structures of this formula and put them higher, and DFT didn't calculate them, so one may still be lower."]}, "run_times": {"this_property": ["r²SCAN+rVV10 single point with electric field gradients (5 atoms, 7×7×7 k-mesh): 4 s on 4 vCPUs (AMD EPYC)."]}}